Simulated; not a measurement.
{"material": "amorphous Ta₆₇Ge₂₀Nb₁₃ oxide", "family": "optical oxide films and glasses", "design": {"base": "Ta", "second": "Ge", "second_percent": 20, "third": "Nb", "third_percent": 13, "fourth": null, "fourth_percent": 0}, "nominal_atomic_percent": {"Ge": 5.88, "Nb": 3.82, "O": 70.59, "Ta": 19.71}, "method": "One cell of this glass, which learned potentials quenched from the melt and DFT then relaxed. One cell's values scatter about the glass's. Springs kept the hot anions from pairing. So fast a quench leaves more disorder than a real glass has, and the composition may really crystallise or unmix. VASP then calculated the cells in r²SCAN+rVV10 at one k-point, without spin. A cell counts as relaxed if no force is over 0.15 eV/Å. A learned potential proposes how the ions follow a strain or a field, and directions in which it slides are pinned. That can leave one cell's modulus a fifth too high. The moduli are Voigt's averages, an upper bound. Neighbours are counted within 1.32 times the cation's usual distance to its three nearest anions, and their means are over the cations. The mean bond length averages each kind of bond's median. The formation energy is from the elements' crystals and molecules, whose runs had their own cutoff and k-meshes, with no correction. The electrons' responses are plain r²SCAN's. The spectrum is of independent electrons on a finer mesh, with the empty bands raised by HSE06's shift. Tauc's line is fitted where α is 30,000 to 200,000 per cm, and no gap is given where it ends well below the cells' lowest transitions. The index is at 633 nm, from ε∞ in a finite field, with that spectrum's dispersion.", "check_against_measurements": {"summary": "Against measurements on dense films and bulk glasses of oxides and oxynitrides, this method's mean error, and its root-mean-square error in a change, were: density 1% low and 5% (45 cases); Young's modulus 18% low and 21% (29 cases); index 1% high and 3% (34 cases); dielectric constant κ 3% low and 37% (76 cases); Tauc gap 13% low and 23% (31 cases, and 1 with no value). Over amorphous materials of all sorts, they were 1% high and 2% for 50 bond lengths, and 1% high and 13% for 53 coordination numbers. No formation energy or thermal conductivity was compared.", "properties": {"density": {"bar": "met", "least_change_taken_as_resolved": "12%"}, "Young's modulus": {"bar": "missed, with an error in a change of 21% (23% among films), against a bar of 11% and 64% for predicting no change", "least_change_taken_as_resolved": "26%"}, "refractive index": {"bar": "missed, with an error in a change of 4.1% among films, against a bar of 3.5% and 19% for predicting no change", "least_change_taken_as_resolved": "7%"}, "dielectric constant κ": {"bar": "missed, with an error in a change of 37% (45% among films), against a bar of 15% and 90% for predicting no change", "least_change_taken_as_resolved": "57%"}, "Tauc gap": {"bar": "missed, with an error in a change of 23%, against a bar of 9% and 39% for predicting no change", "least_change_taken_as_resolved": "26%"}, "mean bond length": {"bar": "missed, with an error in a change of 2.7% among films, against a bar of 2% and 22% for predicting no change", "least_change_taken_as_resolved": "4%"}, "mean coordination number": {"bar": "missed, with an error in a change of 13% (15% among films), against a bar of 10% and 69% for predicting no change", "least_change_taken_as_resolved": "17%"}}}, "atoms_in_the_cell": {"Ge": 6, "Nb": 4, "O": 72, "Ta": 20}, "density_g_per_cm3": 6.011, "youngs_modulus_gpa": 67.98, "mean_coordination": 5.033, "mean_bond_length_angstrom": 1.897, "formation_energy_ev_per_atom": -2.754, "static_dielectric_constant": 14.719, "refractive_index": 1.985, "tauc_gap_ev": 4.681, "bulk_modulus_gpa": 42.176, "shear_modulus_gpa": 27.603, "electronic_dielectric_constant": 3.788, "hse06_gap_between_levels_at_gamma_ev": 4.509, "failures": [], "structure_from_the_learned_potential": {"cubic_cell_side_angstrom": 11.566, "positions_angstrom": {"Ge": [[5.399, 4.575, 4.036], [4.19, 7.392, 8.077], [11.289, 11.216, 3.246], [10.398, 7.968, 3.241], [7.175, 1.263, 10.688], [5.465, 10.194, 9.331]], "Nb": [[1.231, 2.163, 0.613], [0.0, 5.309, 1.567], [7.11, 0.17, 5.292], [8.084, 6.744, 11.272]], "O": [[9.869, 3.686, 9.583], [6.67, 5.672, 10.39], [10.679, 5.126, 0.055], [8.068, 3.547, 2.888], [8.222, 5.524, 1.08], [0.433, 9.301, 8.884], [10.748, 3.59, 5.292], [6.117, 11.507, 10.523], [5.486, 10.429, 1.571], [0.991, 5.526, 5.233], [8.64, 0.916, 9.743], [10.31, 5.165, 3.185], [6.631, 2.852, 10.131], [11.558, 7.236, 2.144], [7.282, 0.732, 3.407], [0.656, 3.492, 1.83], [5.026, 8.089, 2.696], [10.154, 2.198, 7.579], [9.106, 6.321, 9.652], [4.577, 9.456, 10.661], [10.094, 9.924, 6.94], [4.009, 0.055, 3.781], [6.025, 4.571, 5.655], [3.187, 7.046, 6.621], [1.272, 10.811, 3.998], [1.669, 5.714, 0.613], [5.436, 3.086, 3.219], [3.731, 5.112, 4.286], [6.763, 8.033, 0.282], [7.847, 1.679, 0.688], [8.503, 1.354, 5.699], [2.651, 1.431, 1.655], [0.35, 0.185, 1.682], [4.863, 11.526, 8.299], [7.496, 4.728, 7.889], [9.477, 9.029, 9.287], [11.022, 10.196, 11.41], [11.224, 1.98, 11.097], [2.848, 1.929, 8.559], [5.489, 6.178, 7.924], [1.786, 0.381, 10.934], [10.4, 9.72, 3.15], [1.813, 10.173, 6.693], [4.192, 4.491, 9.701], [10.698, 7.341, 4.875], [9.596, 7.835, 0.079], [3.043, 1.011, 6.04], [5.34, 1.492, 1.342], [0.24, 6.861, 10.069], [3.816, 9.402, 5.095], [7.012, 9.419, 9.022], [0.91, 4.474, 9.105], [6.644, 9.987, 4.398], [2.933, 10.268, 1.369], [5.936, 7.284, 5.499], [10.582, 5.625, 7.358], [3.735, 7.429, 0.495], [4.627, 9.031, 8.056], [2.81, 4.219, 7.169], [3.056, 6.883, 9.336], [10.445, 0.967, 3.914], [6.439, 5.725, 3.232], [0.119, 0.576, 6.221], [8.756, 7.392, 2.986], [8.094, 7.554, 7.033], [5.285, 2.987, 7.829], [1.413, 8.719, 11.309], [5.657, 1.046, 5.896], [8.556, 5.532, 5.19], [11.414, 0.372, 8.88], [7.53, 10.607, 6.743], [2.245, 3.141, 10.996]], "Ta": [[4.107, 0.211, 1.967], [6.919, 2.129, 2.296], [6.071, 4.36, 9.184], [1.289, 10.612, 0.419], [5.131, 8.777, 0.792], [7.042, 5.933, 6.527], [0.156, 10.612, 7.57], [10.904, 8.635, 10.407], [2.674, 10.944, 5.19], [10.57, 5.514, 5.472], [2.603, 3.664, 9.167], [2.71, 5.445, 5.831], [10.245, 1.781, 9.445], [5.386, 8.664, 4.4], [10.357, 1.801, 5.729], [2.249, 7.063, 11.031], [8.398, 9.234, 7.75], [8.322, 5.478, 2.996], [4.364, 1.454, 7.392], [10.687, 5.333, 9.322]]}}, "structure_relaxed_by_dft": {"cubic_cell_side_angstrom": 11.551, "positions_angstrom": {"Ge": [[5.389, 4.529, 4.02], [4.176, 7.367, 8.032], [11.275, 11.202, 3.248], [10.362, 7.971, 3.229], [7.162, 1.27, 10.675], [5.458, 10.163, 9.291]], "Nb": [[1.238, 2.165, 0.597], [11.55, 5.296, 1.57], [7.127, 0.176, 5.343], [8.044, 6.811, 11.272]], "O": [[9.78, 3.692, 9.61], [6.68, 5.701, 10.372], [10.664, 5.112, 0.055], [8.08, 3.558, 2.845], [8.219, 5.579, 1.076], [0.454, 9.232, 8.862], [10.731, 3.609, 5.244], [6.091, 11.513, 10.447], [5.567, 10.443, 1.577], [0.967, 5.555, 5.185], [8.579, 0.984, 9.628], [10.278, 5.194, 3.182], [6.589, 2.883, 10.203], [11.527, 7.239, 2.126], [7.334, 0.746, 3.464], [0.66, 3.467, 1.833], [4.995, 8.121, 2.712], [10.333, 2.3, 7.577], [9.113, 6.383, 9.651], [4.543, 9.466, 10.623], [10.091, 9.821, 6.885], [4.002, 0.051, 3.759], [6.011, 4.528, 5.644], [3.186, 7.03, 6.568], [1.266, 10.731, 3.982], [1.656, 5.692, 0.632], [5.468, 3.019, 3.229], [3.716, 5.05, 4.252], [6.681, 8.04, 0.299], [7.898, 1.613, 0.684], [8.55, 1.345, 5.785], [2.67, 1.361, 1.58], [0.388, 0.188, 1.694], [4.794, 11.472, 8.249], [7.468, 4.678, 7.893], [9.481, 9.105, 9.297], [11.057, 10.204, 11.396], [11.229, 1.966, 11.056], [2.786, 1.904, 8.546], [5.468, 6.137, 7.913], [1.796, 0.343, 10.866], [10.346, 9.731, 3.133], [1.843, 10.168, 6.709], [4.153, 4.528, 9.719], [10.651, 7.36, 4.875], [9.564, 7.882, 0.099], [3.027, 1.054, 5.995], [5.39, 1.503, 1.305], [0.243, 6.844, 10.085], [3.818, 9.399, 5.119], [6.998, 9.336, 9.051], [0.882, 4.447, 9.128], [6.639, 9.985, 4.475], [3.053, 10.199, 1.306], [5.91, 7.232, 5.498], [10.559, 5.606, 7.356], [3.704, 7.411, 0.489], [4.656, 8.999, 8.004], [2.781, 4.216, 7.148], [3.024, 6.889, 9.286], [10.462, 1.004, 3.899], [6.405, 5.703, 3.21], [0.127, 0.536, 6.2], [8.707, 7.415, 2.99], [8.073, 7.507, 7.042], [5.234, 2.983, 7.869], [1.411, 8.695, 11.329], [5.665, 1.061, 5.912], [8.528, 5.52, 5.168], [11.297, 0.287, 8.86], [7.539, 10.631, 6.832], [2.25, 3.136, 10.976]], "Ta": [[4.168, 0.212, 1.944], [6.974, 2.109, 2.297], [6.043, 4.372, 9.207], [1.339, 10.601, 0.433], [5.047, 8.812, 0.8], [7.03, 5.895, 6.525], [0.143, 10.547, 7.545], [10.911, 8.633, 10.403], [2.667, 10.936, 5.186], [10.545, 5.527, 5.467], [2.595, 3.665, 9.121], [2.687, 5.429, 5.782], [10.233, 1.796, 9.417], [5.38, 8.649, 4.428], [10.382, 1.82, 5.728], [2.225, 7.032, 10.999], [8.391, 9.194, 7.763], [8.299, 5.501, 2.999], [4.322, 1.454, 7.386], [10.638, 5.318, 9.33]]}}, "run_times": ["melt and quench on the learned potential PET-MAD-S 1.6 (with VASP's single points, to correct its pressure), 6 runs (102 atoms): 7,644 to 14,296 s each on 4 vCPUs (AMD EPYC).", "r²SCAN+rVV10 relaxation in VASP, 6 runs (102 atoms): 1,503 to 3,770 s each on 16 vCPUs (AMD EPYC, Intel Xeon).", "r²SCAN response to a field in VASP, 4 runs (102 atoms): 3,195 to 5,313 s each on 16 vCPUs (AMD EPYC).", "r²SCAN+rVV10 force constants in VASP, 4 runs (102 atoms): 1,310 to 1,929 s each on 16 vCPUs (AMD EPYC, Intel Xeon).", "r²SCAN+rVV10 elastic constants in VASP, 6 runs (102 atoms): 1,465 to 3,449 s each on 16 vCPUs (AMD EPYC, Intel Xeon).", "HSE06 levels in VASP, 4 runs (102 atoms): 343 to 460 s each on 16 vCPUs (AMD EPYC).", "r²SCAN optical spectrum in VASP, 4 runs (102 atoms): 745 to 1,693 s each on 16 vCPUs (AMD EPYC).", "r²SCAN response to a field in VASP (again, by damped steps, as the Born charges had missed their sum rule) (102 atoms): 5,935 s on 16 vCPUs (AMD EPYC)."]}